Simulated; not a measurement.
{"formula": "Ti2.5Zr2.5Ge3", "space_group": "P6_3/mcm", "property": "random alloy", "of": {"alloy": "(Ti1-xZrx)5Ge3", "x": 0.5}, "method": {"name": "r²SCAN on a special quasirandom cell of 64 atoms, at 0 K and without the entropy of mixing", "program": "The DFT code, and icet 4.0 for the arrangement", "known_error": "We have no test on such alloys, and in our tests on eight alloys of two metals, the mixing energy missed the measured or fitted one by 17 meV per atom on average, and by 48 in Cu–Au."}, "notes": ["Neither end member was found to have moments, and the cell was calculated without spin.", "Ti is spread evenly over 2 kinds of site, though real atoms may prefer one.", "The formation energy is relative to ω-Zr (lower in r²SCAN than its usual form), ω-Ti (lower in r²SCAN than its usual form) and diamond Ge."], "values": {"mixing_energy_meV_per_atom": 41.2, "interaction_parameter_eV_per_shared_site": 0.264, "formation_energy_eV_per_atom": -0.771, "density_g_per_cm3": 6.51, "volume_Å3_per_atom": 18.03, "volume_above_vegards_law_percent": 0.9}, "structure": {"cell": {"a": 7.834, "c": 5.428}, "sites": [[{"Ti": 0.5, "Zr": 0.5}, "4d", "1/3", "2/3", 0], [{"Ti": 0.5, "Zr": 0.5}, "6g", 0.2533, 0, 0.25], ["Ge", "6g", 0.6118, 0, 0.25]], "relaxed_in": "r²SCAN", "starting_structure": "one between the relaxed Ti5Ge3 and Zr5Ge3, both begun in the structure of Ti5Ge3, which is a measured one from the Crystallography Open Database"}, "ground_state": {"method": "r²SCAN", "program": "dft", "energy_above_hull_meV_per_atom": 87}, "notes_on_the_results": {"notes": ["Among measured and predicted phases the hull is of ZrTiGe (P4/nmm), Zr2Ti3Ge4 (P2_1/c) and Zr3Ti2Ge3 (P6_3/mcm), and lies 46 meV per atom below the end members in this structure, from which the mixing energy is taken.", "The mixing energy takes the end members on the cell's own k-points, and would be 41.1 meV per atom with them on their usual meshes. In our tests on small cells of metals, the k-points left errors of up to 4 meV per atom in the mixing energy.", "The structure is the supercell's average, in Ti5Ge3's symmetry, and the atoms lie up to 0.17 Å from its sites. A learned potential took the relaxation's first steps, and DFT finished it.", "Another structure of this formula, one from Alexandria in space group Amm2, lies 75 meV per atom below the crystal. That structure has a formation energy of −0.845 eV per atom and 17.8 Å³ per atom, and is listed with 16 atoms in its primitive cell. On its own mesh of k-points, that structure's gap is zero in r²SCAN."]}, "run_times": {"this_property": ["r²SCAN single point, 10 runs (16 atoms): from 8 s (175 k-points, light settings) to 38 s (175 k-points, spin-polarised, light settings) on 4 vCPUs (AMD EPYC), summing to 3.4 min.", "r²SCAN single point, 3 runs (spin-polarised, light settings): from 9 s (16 atoms, 175 k-points) to 50 s (32 atoms, 100 k-points) on 16 vCPUs (AMD EPYC), summing to 96 s.", "r²SCAN relaxation (16 atoms, 175 k-points, 5 steps): 8 s on 16 vCPUs (AMD EPYC).", "r²SCAN single point with band energies (16 atoms, 216 k-points, bands at 104 k-points): 13 s on 16 vCPUs (AMD EPYC).", "The learned potential PET-MAD, first guess at the structure, which DFT may not use (16 atoms): 9 s on 4 vCPUs (AMD EPYC).", "r²SCAN single point, 7 runs (16 atoms): from 17 s (175 k-points, light settings) to 2.4 min (384 k-points) on 4 vCPUs, summing to 6.2 min.", "r²SCAN single point (64 atoms, 96 k-points): 6.3 min on 16 vCPUs (Intel Xeon).", "r²SCAN relaxation, 3 runs: from 13 s (16 atoms, 175 k-points, 5 steps) to 6.4 min (64 atoms, 40 k-points, 4 steps) on 16 vCPUs (Intel Xeon), summing to 6.9 min.", "r²SCAN single point with band energies (16 atoms, 175 k-points, bands at 78 k-points): 20 s on 16 vCPUs (Intel Xeon).", "The learned potential PET-MAD, relaxations of the shaken end members, with the choice of their supercell (64 atoms): 21 s on 4 vCPUs (AMD EPYC).", "icet and the learned potential PET-MAD, search for a special quasirandom structure, and its relaxation to start DFT from (64 atoms): 57 s on 4 vCPUs (AMD EPYC).", "Together these used 4.8 vCPU-hours.", "Its runs, timed or not, include those on its pure end members."]}}